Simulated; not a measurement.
{"formula": "Sc4RhZn3", "space_group": "Pmmm", "property": "orbital make-up of the electronic states", "method": {"name": "r²SCAN, with Löwdin's projections of the states", "program": "our DFT code", "known_error": "In our tests on 61 crystals, our DFT code and VASP agreed within 0.05 eV on a centre and 1 point on a share nine times in ten, but another choice of orbitals often changes a share by 10 to 60% of itself, and typically moves a centre by 0.1 eV, or by 0.3 for an early metal's d and 0.7 for a metal's p."}, "notes": ["Our DFT code projects the states on free atoms' orbitals, made orthogonal by Löwdin's method, and our own script averages over energy, so counts and shares are approximate.", "A shell's centre is the mean energy of the middle 80% of its filled states, over all its element's atoms, and its marks are the means around their 10% and 90% points. Its count includes its share of the bonds, so a formally empty shell has one too.", "In our tests against measurement (in arXiv:1505.05245 and arXiv:2007.11150), r²SCAN put the d states of Zn and Cd 1.6 to 3.2 eV too high.", "Energies are from the Fermi level, and states are counted down to −12 eV, or −17 for Sc 3d and Zn 3d. A shell may have gaps between its marks, so its centre is a mean and needn't be a level. Weight in a distant band can pull a mark far out, and the centre too.", "Densities of states are of both spins, and are converged to about 5%, except beside narrow peaks and in dips. Those at the Fermi level are averaged over about 0.1 eV, so beside a steep edge they take in its tail.", "The rest of the states lies in shells that aren't named, such as most elements' outer s, or in no orbital, as between the atoms. Most metals' empty p shells aren't projected on, so their neighbours' counts and shares take in part of that weight.", "The d shell of Sc is wide enough to take in part of the neighbours' states, so its weight in the filled states and at the Fermi level can be too high."], "structure": {"cell": {"a": 3.308, "b": 4.672, "c": 9.298}, "sites": [["Sc", "1a", 0, 0, 0], ["Sc", "1c", 0, 0, 0.5], ["Sc", "2r", 0, 0.5, 0.2389], ["Rh", "1f", 0.5, 0.5, 0], ["Zn", "1h", 0.5, 0.5, 0.5], ["Zn", "2s", 0.5, 0, 0.2518]], "relaxed_in": "r²SCAN", "starting_structure": "a calculated one from the Alexandria database"}, "values": {"filled_shells": {"Sc 3d": {"electrons_per_atom": 2.0, "centre_eV": -1.77, "lower_mark_eV": -4.5, "upper_mark_eV": -0.2}, "Rh 4d": {"electrons_per_atom": 8.4, "centre_eV": -2.73, "lower_mark_eV": -3.6, "upper_mark_eV": -1.8}, "Zn 3d": {"electrons_per_atom": 9.9, "centre_eV": -7.26, "lower_mark_eV": -7.4, "upper_mark_eV": -7.1}}, "states_at_the_fermi_level_per_eV_per_atom": 0.68, "mean_states_per_eV_per_atom_in_ranges_from_the_fermi_level": {"−1.5 to 0 eV": 0.63, "−0.3 to 0 eV": 0.67, "0 to 0.3 eV": 0.62, "0 to 1.5 eV": 0.79}, "shares_at_the_fermi_level_percent": {"Sc 3d": 67, "Rh 4d": 7, "Zn 3d": 1, "the rest": 26}, "states_at_the_fermi_level_per_eV_per_atom_of_its_element": {"Sc 3d": 0.9, "Rh 4d": 0.38, "Zn 3d": 0.018}}, "ground_state": {"method": "r²SCAN", "program": "our DFT code", "energy_above_hull_meV_per_atom": 10, "magnetic_order": "none"}, "notes_on_the_results": {"notes": ["Within 1.5 eV of the Fermi level the density of states, per eV and atom and averaged over about 0.1 eV, is highest (1.47) at +1.45 eV. Within 1.5 eV of the Fermi level it is lowest (0.47) at +0.80 eV."]}, "run_times": {"this_property": ["Our DFT code, r²SCAN single point with density of states (8 atoms, 352 k-points, 1,960-point k-mesh for the density of states): 22 s on 16 vCPUs (AMD EPYC)."]}}